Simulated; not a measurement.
{"formula": "YbPuGe2O7", "space_group": "C2", "property": "band gap", "method": {"name": "HSE06, without phonons or spin–orbit coupling", "program": "dft", "known_error": "We have no test on such magnets, and in our tests on four magnetic dioxides of actinides HSE06 missed the measured gap by 0.3 eV on average."}, "notes": ["Whether the gap is direct is judged in the zone of the magnetic cell, which is twice as large as the crystal's primitive cell and folds its bands.", "HSE06 with spin–orbit coupling isn't set up here for magnets.", "Spin–orbit coupling, which is left out, splits a partly filled f shell, and may change this gap markedly.", "The remaining notes are on the crystal's structure and ground state.", "r²SCAN binds trivalent Yb too weakly, by about 0.6 eV for each Yb atom beyond its usual error, and divalent YbCl₂ by 0.4, in our tests against measurement. It also puts Yb's filled 4f levels too high, which narrows the gap of a compound of divalent Yb or closes it.", "A partly filled 5f shell has several states in r²SCAN, and a calculation can end in one that is up to 0.1 eV per atom above the lowest, with another gap and another ranking of the magnetic orders.", "r²SCAN can give a metal moments that are too large, or that the real one lacks, and can choose the wrong order."], "caution": "The crystal's structure or ground state is in some doubt; see the notes after the results.", "structure": {"cell": {"a": 7.111, "b": 9.125, "c": 4.956, "beta": 101.22}, "sites": [["Yb", "2a", 0, 0, 0], ["Pu", "2a", 0, 0.6072, 0], ["Ge", "4c", 0.2245, 0.3109, 0.4146], ["O", "2b", 0, 0.3505, 0.5], ["O", "4c", 0.1119, 0.8017, 0.2734], ["O", "4c", 0.2554, 0.4668, 0.2219], ["O", "4c", 0.2731, 0.6521, 0.7818]], "relaxed_in": "r²SCAN", "starting_structure": "a calculated one from the Alexandria database"}, "values": {"band_gap_eV": 1.79, "gap_type": "indirect, but nearly direct", "least_direct_gap_eV": 1.8, "band_gap_with_spin_orbit_eV": null}, "ground_state": {"method": "r²SCAN", "program": "dft", "energy_above_hull_meV_per_atom": 42, "band_gap_eV": 0.0, "band_gap_with_spin_orbit_eV": 0.0, "magnetic_order": "antiferromagnetic", "kind_of_order_is_decided_in_this_method": false}, "notes_on_the_results": {"notes": ["The structure was relaxed as a metal's, since r²SCAN leaves it no gap.", "The remaining notes are on the crystal's structure and ground state.", "The crystal's relaxation moved far from the starting structure.", "The ground state's moments on plutonium are the spins alone, without the orbital moments that spin–orbit coupling brings. The real moments on plutonium, and their order, may be quite different, or they may vanish.", "The magnetic order is undecided, since the lowest states are too close to rank with confidence.", "The ground state's Fermi level lies less than 0.1 eV above a gap of about 0.7 eV, with 2 electrons between them for every 22 atoms, and less than 0.1 eV below a gap of about 0.7 eV, with 2 holes between them for every 22 atoms. r²SCAN puts the filled 5f levels of plutonium too high and the empty ones too low, which can close a gap. Such salts are usually insulators, so the real crystal may well have a gap."]}, "run_times": {"this_property": ["HSE06 single point with band energies (22 atoms, 48 k-points, bands at 6 k-points, spin-polarised): 39 min on 16 vCPUs (AMD EPYC).", "HSE06 single point with band energies (22 atoms, 48 k-points, bands at 6 k-points, spin-polarised): 5.3 h on 32 vCPUs (Intel Xeon).", "PBEsol+U single point, with its SCF unconverged (22 atoms, 8 k-points, spin-polarised): 2.3 min on 4 vCPUs (Intel Xeon).", "PBEsol+U single point, 2 runs (22 atoms, 8 k-points, spin-polarised): 6.0 to 6.5 min each on 4 vCPUs (Intel Xeon).", "PBEsol+U search for the lowest filling of the orbitals (22 atoms, 8 k-points, spin-polarised, light settings): 2.9 min on 16 vCPUs (AMD EPYC).", "HSE06 single point with band energies, with its SCF unconverged (22 atoms, 48 k-points, bands at 6 k-points, spin-polarised): 3.2 min on 32 vCPUs (Intel Xeon).", "Together these used 183 vCPU-hours."]}}